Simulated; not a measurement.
{"formula": "LaYIr2P2O2", "space_group": "P4mm", "property": "electric field gradients and quadrupole couplings", "method": {"name": "r²SCAN", "program": "dft", "known_error": "These runs use's own PAW data, which differ from the ground state's."}, "notes": ["The gradients are for atoms at rest. Vzz is the tensor's principal value of largest size. A coupling is the size of eQVzz/h, for the isotope's tabulated quadrupole moment Q (Stone, IAEA, INDC(NDS)-0833, 2021). A site's number counts its element's sites in the structure's order.", "Spin–orbit coupling is left out, which can move the gradients at and beside Ir. In our tests it moved some heavy elements' by next to nothing, and Bi's in Bi₂Se₃ by over half."], "values": {"sites": {"La": {"Vzz_1e21_V_per_m2": 1.01, "asymmetry": 0.0, "isotope": "139La", "quadrupole_coupling_size_MHz": 5.05, "highest_NQR_line_MHz": 1.08}, "Y": {"Vzz_1e21_V_per_m2": 7.25, "asymmetry": 0.0}, "Ir": {"Vzz_1e21_V_per_m2": 1.73, "asymmetry": 0.11, "Vzz_axis": "along c", "isotope": "191Ir", "quadrupole_coupling_size_MHz": 34.0, "highest_NQR_line_MHz": 17.1}, "P1": {"Vzz_1e21_V_per_m2": -4.46, "asymmetry": 0.0}, "P2": {"Vzz_1e21_V_per_m2": -3.8, "asymmetry": 0.0}, "O": {"Vzz_1e21_V_per_m2": -1.5, "asymmetry": 0.57, "isotope": "17O", "quadrupole_coupling_size_MHz": 0.93, "highest_NQR_line_MHz": 0.264}}}, "structure": {"cell": {"a": 3.967, "c": 8.372}, "sites": [["La", "1a", 0, 0, 0], ["Y", "1b", 0.5, 0.5, 0.2793], ["Ir", "2c", 0.5, 0, 0.6326], ["P", "1a", 0, 0, 0.4801], ["P", "1b", 0.5, 0.5, 0.7868], ["O", "2c", 0.5, 0, 0.1528]], "relaxed_in": "r²SCAN", "starting_structure": "a calculated one from the Open Quantum Materials Database"}, "ground_state": {"method": "r²SCAN", "program": "dft", "energy_above_hull_meV_per_atom": 30, "magnetic_order": "none"}, "notes_on_the_results": {"notes": ["By Löwdin's projections in the DFT code, Ir's d orbitals hold 8.06 electrons, and dxy + dx²−y² − (dxz + dyz)/2 − dz² is −0.20, with z along the axis of Vzz. These counts move charge from anions to cations, so they compare only between sites with like neighbours, and to about 0.03 electron. A positive imbalance makes Vzz more positive, but uneven p orbitals, which aren't counted, often outweigh it.", "The gradient at Ir is less sure than the known error says.", "At La, Y, P1, P2 and O, a coarser mesh of k-points may change the gradient by up to a quarter, or by 0.04 × 10²¹ V/m² where it is small."]}, "run_times": {"this_property": ["r²SCAN single point with electric field gradients (8 atoms, 3,072 k-points): 2.9 min on 4 vCPUs (Intel Xeon).", "r²SCAN single point with electric field gradients on a coarser k-mesh as a check (8 atoms, 1,440 k-points): 52 s on 4 vCPUs (Intel Xeon).", "r²SCAN single point (8 atoms, 648 k-points): 25 s on 4 vCPUs (AMD EPYC).", "Together these used 17 vCPU-minutes."]}}